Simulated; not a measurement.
{"formula": "RbMoO3(IO3)", "space_group": "Pna2_1", "property": "point defect", "of": {"defect": "interstitial Rb"}, "method": {"name": "HSE06 supercell at one k-point, with the atoms held where r²SCAN left them after a search in PBEsol, and corrected for its size", "program": "VASP 6.6.1, with our DFT code for the band gap and the permittivities, and pydefect 0.10.1 for the correction"}, "notes": ["Charges from +1 to −1 were calculated, in a supercell of 72 atoms whose images lie 10.7 Å apart. There, at one mean-value k-point, away from Γ, VASP relaxed seven defect structures with PBEsol, and then, with r²SCAN, the best at each charge that the defect held. A relaxation stops, often at its first step in the second functional, once it is predicted to gain under 4 meV more in the first or 8 meV in the second, and that gain is counted. One that runs out of steps may have up to 50 meV left. The size correction (after Kumagai and Oba) uses a static permittivity of 9 to 22 by axis.", "Only its likeliest places were calculated, so a lower one may have been missed. Only the nearest neighbours are listed, so longer bonds may be left out.", "In such a compound of Mo, HSE06's gap may be too wide as well as too narrow, and the levels' depths err with it.", "The remaining notes are on the crystal's structure and ground state.", "The gap in r²SCAN is typically 20 to 30% too narrow, by our tests."], "caution": "Some of these results are doubtful; see the notes after them.", "values": {"host_band_gap_eV": 3.76, "stable_charges": [1, 0], "further_charges_may_be_stable": true, "transition_levels": [{"charges": "+1/0", "above_valence_band_eV": null, "below_conduction_band_eV": null}]}, "structure": {"cell": {"a": 7.744, "b": 10.315, "c": 7.38}, "sites": [["Rb", "4a", 0.0198, 0.1193, 0], ["Mo", "4a", 0.0073, 0.4697, 0.2326], ["I", "4a", 0.2219, 0.7407, 0.0678], ["O", "4a", 0.0611, 0.5183, 0.9744], ["O", "4a", 0.0717, 0.1556, 0.5623], ["O", "4a", 0.1319, 0.6516, 0.6687], ["O", "4a", 0.1359, 0.6596, 0.2705], ["O", "4a", 0.2016, 0.3916, 0.2653], ["O", "4a", 0.2193, 0.39, 0.684]], "relaxed_in": "r²SCAN", "starting_structure": "a measured one from the Crystallography Open Database"}, "ground_state": {"method": "r²SCAN", "program": "our DFT code", "energy_above_hull_meV_per_atom": 0, "magnetic_order": "none"}, "notes_on_the_results": {"notes": ["VASP then ran HSE06 on two of the defect's structures and on the perfect cell, with the atoms held. Those are the states that were stable in r²SCAN or might become so, and the hybrid hasn't tested any other charge. The valence-band top is the perfect cell's highest level, moved by r²SCAN's step from its k-point to the true top, and the gap of 3.8 eV is HSE06's by our DFT code. These values leave out spin–orbit coupling, which hardly changes the ground state's gap.", "As the Fermi level rises through the gap, the defect's charge goes from +1 to 0. (+1/0) isn't settled: at a charge of 0, the study in r²SCAN, with self-interaction taken out, traps its electron, and the hybrid binds it less than that study does, and by under 0.6 eV if at all, on a structure from that study. It isn't known whether the defect can turn negative.", "Counting from the valence-band top, the study from r²SCAN's energies, in the same gap, has (+1/0) at 2.88 eV. That study's energy at a charge of 0 isn't plain r²SCAN's, whose self-interaction tends to spread a carrier. The trapped electron's energy is taken from its orbital, as calculated in the same structure without that carrier.", "At a charge of +1, it has 6 O at 2.71 to 3.11 Å and 2 Rb at 3.13 Å, and one Rb atom has moved 1.3 Å away from it.", "With self-interaction taken out, the study in r²SCAN traps an electron 0.88 eV from the conduction-band bottom, at a charge of 0. Methods can differ by half an eV or more on such a carrier, even on one structure.", "These further numbers aren't settled. A state at a charge of 0 isn't counted, since a carrier is bound less than in r²SCAN with its self-interaction taken out. If it is counted, then by HSE06's own states, at +1 and 0, (+1/0) lies 0.45 eV below the conduction-band bottom.", "No starting structure put a second electron into the first one's distortion, so a state with two may lie lower than any here, which would deepen its level or add one."], "on_the_method": {"known_error": "This sort of defect wasn't checked systematically, but donors' levels deeper than 0.1 eV were 0.3 eV from measured ones on average, and anion vacancies' 0.5 eV."}}, "run_times": {"this_property": ["Our DFT code, r²SCAN single point (36 atoms, 3×3×3 k-mesh): 49 s on 4 vCPUs (Intel Xeon).", "Our DFT code, HSE06 single point with band energies (36 atoms, 3×3×3 k-mesh, bands at 2 k-points): 3.5 min on 32 vCPUs (Intel Xeon).", "Our DFT code, r²SCAN single point with band energies (36 atoms, 32 k-points, bands at 4 k-points): 21 s on 16 vCPUs (Intel Xeon).", "Our DFT code, r²SCAN DFPT Γ-point phonons, permittivity and Born charges with their ground state (36 atoms, 36 k-points, further k-points of its own for the field's response): 7.3 min on 16 vCPUs (Intel Xeon).", "pydefect, finite-size charge corrections, 14 runs: 2 to 3 s each on 4 vCPUs, summing to 30 s.", "Its runs, timed or not, include those on the perfect crystal, and the semilocal search for the defect's structures."]}}